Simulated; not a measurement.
{"formula": "AgTaO3", "space_group": "R3c", "property": "Raman spectrum", "method": {"name": "harmonic modes at Γ, from force constants, Born charges and Raman tensors by perturbation theory in r²SCAN, with Placzek's formula for a powder's areas at 532 nm and 300 K, off resonance", "program": "The DFT code, with our own scripts for the modes, their symmetries and their areas", "known_error": "In our tests on 40 insulators, half of 110 measured Raman lines were met within 1.4%, and nine in ten within 7%; the line of largest area was the one that is measured strongest in 8 of 10 crystals (whose spectra we took from memory), and no efficiency was set against a measured one."}, "notes": ["Strongest means of largest area. Widths aren't calculated, and a narrow line may stand taller.", "Only a few kinds of bond are examined in naming a mode's motion, so it may also stretch others.", "Polar modes are given at their transverse frequencies, with only the Raman area that is scattered within about 15 cm⁻¹ of those. Their longitudinal and oblique waves scatter at other frequencies, and are left out of the lines, the total and the shares.", "Stability away from Γ wasn't calculated.", "The values leave out spin–orbit coupling.", "The remaining notes are on the crystal's structure and ground state.", "The crystal's structure is within 0.1 Å of space group R-3c.", "r²SCAN puts Cu's and Ag's filled d levels too high, so such a compound's gap is typically 0.8 to 1.5 eV too narrow, and can close."], "caution": "Some of these results are doubtful; see the notes after them.", "structure": {"cell": {"a": 5.522, "c": 13.766}, "sites": [["Ag", "6a", 0, 0, 0], ["Ta", "6a", 0, 0, 0.2511], ["O", "18b", -0.0006, 0.4417, 0.4982]], "relaxed_in": "r²SCAN", "starting_structure": "a measured one from the Crystallography Open Database"}, "values": {"lines_allowed_by_symmetry": 13, "strongest_line_cm-1": 53, "strongest_line_percent_of_area": 48, "strongest_line_efficiency_1e-9_per_cm_per_sr": 3000, "total_efficiency_1e-9_per_cm_per_sr": 6300, "lines": [{"frequency_cm-1": 53, "symmetry": "A1", "area_percent_of_strongest": 100, "kinetic_energy_and_motion": "O 48%, Ta 39%"}, {"frequency_cm-1": 54, "symmetry": "E", "area_percent_of_strongest": 62, "kinetic_energy_and_motion": "Ta 46%, O 31%, Ag 23%"}, {"frequency_cm-1": 81, "symmetry": "E", "area_percent_of_strongest": 2, "kinetic_energy_and_motion": "O 70%, Ag 24%"}, {"frequency_cm-1": 85, "symmetry": "A1", "area_percent_of_strongest": 6, "kinetic_energy_and_motion": "Ag 55%, O 38%"}, {"frequency_cm-1": 101, "symmetry": "E", "area_percent_of_strongest": 2, "kinetic_energy_and_motion": "Ag 79%, O 21%"}, {"frequency_cm-1": 133, "symmetry": "E", "area_percent_of_strongest": 4, "kinetic_energy_and_motion": "O 56%, Ag 39%"}, {"frequency_cm-1": 208, "symmetry": "E", "area_percent_of_strongest": "<1", "kinetic_energy_and_motion": "O 88%"}, {"frequency_cm-1": 219, "symmetry": "A1", "area_percent_of_strongest": 13, "kinetic_energy_and_motion": "O 100%"}, {"frequency_cm-1": 258, "symmetry": "E", "area_percent_of_strongest": 1, "kinetic_energy_and_motion": "Ta 79%, O 21%"}, {"frequency_cm-1": 422, "symmetry": "E", "area_percent_of_strongest": 2, "kinetic_energy_and_motion": "O 100%"}, {"frequency_cm-1": 511, "symmetry": "A1", "area_percent_of_strongest": 4, "kinetic_energy_and_motion": "O 100%; stretches Ta–O"}, {"frequency_cm-1": 526, "symmetry": "E", "area_percent_of_strongest": 2, "kinetic_energy_and_motion": "O 100%; stretches Ta–O"}, {"frequency_cm-1": 587, "symmetry": "E", "area_percent_of_strongest": 10, "kinetic_energy_and_motion": "O 100%; stretches Ta–O"}], "optical_modes_by_where_symmetry_allows_them": {"Raman and infrared": "4A1 + 9E", "neither Raman nor infrared": "5A2"}, "mean_electronic_permittivity": 5.91}, "ground_state": {"method": "r²SCAN", "program": "dft", "energy_above_hull_meV_per_atom": 0, "magnetic_order": "none"}, "notes_on_the_results": {"notes": ["A spectrum might not resolve the strongest and the line at 54.4 cm⁻¹. As one line, they would have an efficiency of 4860 × 10⁻⁹ per cm and steradian, but only vibrations that symmetry makes equal count as one line here.", "In the vibration at 53 cm⁻¹, with the largest move of an atom taken as 0.1 Å, the first-order changes of length include −0.07 to +0.08 Å for Ta–O (1.97 to 2.01 Å long) and −0.06 to +0.06 Å for Ag–O (2.44 to 2.83 Å long, and changing most at 2.83).", "With a least direct gap of only 2.43 eV in r²SCAN, the Raman strengths are rough, and in our test a gap of 1.2 eV gave ZnO the wrong strongest line. They grow fast as a gap narrows, so any error in the gap shows in them, and a laser of 2.33 eV that is near the real gap, or above it, gives other strengths, by resonance.", "The polar mode at 53 cm⁻¹ is so soft that a small error in the forces would move it far."]}, "run_times": {"this_property": ["r²SCAN DFPT Γ-point phonons, permittivity and Born charges with their ground state (10 atoms, 5×5×5 k-mesh, further k-points of its own for the field's response): 41 s on 16 vCPUs (Intel Xeon).", "r²SCAN DFPT Γ-point phonons with their ground state (10 atoms, 8×8×8 k-mesh): 35 s on 16 vCPUs (AMD EPYC).", "r²SCAN DFPT Raman tensors and χ⁽²⁾ with their ground state (10 atoms, 4×4×4 k-mesh, 7×7×7 k-mesh for the density and further k-points of its own for the field's response): 56 s on 16 vCPUs (AMD EPYC).", "Together these used 35 vCPU-minutes."]}}